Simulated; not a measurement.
{"formula": "RbPbCo2Cl8", "space_group": "R-3", "property": "magnetic ground state among collinear orders", "method": {"name": "r²SCAN+U+rVV10 (U = 2.3 eV on Co)", "program": "dft", "known_error": "On oxides and halides with a U in our tests, it told rightly whether a magnet has a net moment or is an antiferromagnet in 158 of 184, missed measured ordered moments by 0.3 μB on average, and gave an order to 10 of 11 that really have none. Its competing phases and elements may have used any of our builds. Put on one zero, their energies agreed within 0.13 meV per atom in nine of ten, but about one magnetic run in fifty ended in another state."}, "notes": ["The moments are spins alone, and a site's is that within a sphere whose radius is about 0.4 of its atom's shortest bond.", "A label such as Cl1 counts that element's sites, in the structure's order.", "The values with spin–orbit coupling rest on a further run, with no atom moved and the spins started along c. All the others leave it out.", "The polarisation is averaged over about 0.1 eV.", "Moments that are too large can reverse the polarisation's sign, as they do in iron."], "caution": "Some of these results are doubtful; see the notes after them.", "structure": {"cell": {"a": 6.416, "c": 27.098}, "sites": [["Rb", "3a", 0, 0, 0], ["Pb", "3b", 0, 0, 0.5], ["Co", "6c", 0, 0, 0.2527], ["Cl", "6c", 0, 0, 0.3338], ["Cl", "18f", -0.0142, 0.3495, 0.4414]], "relaxed_in": "r²SCAN+U+rVV10 (U = 2.3 eV on Co)", "starting_structure": "a calculated one from the Alexandria database"}, "values": {"magnetic_order": "ferromagnetic", "kind_of_order_is_decided_in_this_method": false, "net_moment_μB_per_formula_unit": 6.69, "magnetisation_T": 0.24, "site_moments_μB": {"Pb": 0.07, "Co": 2.6, "Cl1": 0.11, "Cl2": 0.09}, "spin_polarisation_at_fermi_level_percent": 18, "with_spin_orbit": {"sizes_of_spin_moments_μB": {"Co": 2.59}, "net_spin_moment_μB_per_formula_unit": 6.58}, "without_it_on_the_same_k_points": {"sizes_of_spin_moments_μB": {"Co": 2.6}, "net_spin_moment_μB_per_formula_unit": 6.62}, "list_of_orders": [{"order": "parallel spins", "energy_meV_per_magnetic_atom": 0}, {"order": "spins opposed in 1/3 of the Co–Co pairs at 5.73 Å and 2/3 at 5.95 Å", "energy_meV_per_magnetic_atom": 0.4}, {"order": "spins opposed in 2/3 of the Co–Co pairs at 5.73 Å and 2/3 at 5.95 Å", "energy_meV_per_magnetic_atom": 0.4}, {"order": "spins opposed in all of the Co–Co pairs at 5.73 Å and none at 5.95 Å", "energy_meV_per_magnetic_atom": 1.8}]}, "ground_state": {"method": "r²SCAN+U+rVV10", "program": "dft", "energy_above_hull_meV_per_atom": 99}, "notes_on_the_results": {"notes": ["By their coarse meshes of k-points, the list's energies can be several meV off.", "The magnetic order is undecided, since the lowest states are too close to rank with confidence. One of them has opposed spins and no net moment, and the values are for another.", "This is the lowest state found from nine collinear starts. The list's distances and energies, per Co, are from rougher runs with fewer k-points, on the structure relaxed from parallel spins. With the full k-points, and relaxed only where that promised a gain, the best other state of short period (spins opposed in 2/3 of the pairs at 5.73 Å and 2/3 at 5.95 Å) lies 0.4 meV per Co higher. An order that turns over less often, as with two layers up and two down, or unevenly, as with one spin in four, lies closer to parallel spins, at +0.3 meV per Co with the full k-points, but isn't counted as the best other state. The list leaves out further states, from +6.8 up.", "The electrons with a U may settle in several states, and this is the lowest that a search found in this cell.", "The ground state's Fermi level lies about 0.2 eV below a gap of about 2.7 eV, with 1 hole between them for every 12 atoms. The majority spin has a gap of 4.64 eV, with the Fermi level within 0.05 eV of its lower edge.", "The crystal comes out as a metal with its U, which suits insulators: a U favours moments, and an order of charges or orbitals that would open a gap can be missed."]}}